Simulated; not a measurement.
{"formula": "Mg2PtAu6", "space_group": "C2/m", "property": "relaxed structure and formation energy", "method": {"name": "r²SCAN", "program": "dft", "known_error": "On alloys and other crystals with few anions or none in our tests, it missed measured formation enthalpies by 0.05 eV per atom and volumes by 1.5% on average. Its competing phases and elements may have used any of our builds. Put on one zero, their energies agreed within 0.13 meV per atom in nine of ten, but about one magnetic run in fifty ended in another state."}, "notes": ["A learned potential took the relaxation's first steps, and DFT finished it. No distortion of lower symmetry was looked for, except any that an order of spins or orbitals brings, so the crystal may be unstable against one.", "The values with spin–orbit coupling rest on a further run, with no atom moved. All the others leave it out.", "The hull is built from a list of measured and predicted phases of these elements, in the same method. Most of those were relaxed by a learned potential and then loosely by DFT, which in a few left the potential's cell as it was.", "In our tests the cohesive energies of 22 transition metals missed by 0.4 eV per atom on average, and a compound carries its elements' errors in proportion.", "The states at the Fermi level are averaged over about 0.1 eV.", "A label such as Au1 counts that element's sites, in the structure's order.", "The formation energy is relative to hcp Mg, fcc Pt and fcc Au.", "Our list of phases has no other structure of this formula, so none was compared."], "values": {"formation_energy_eV_per_atom": -0.38, "energy_above_hull_meV_per_atom": 35, "cohesive_energy_eV_per_atom": 3.67, "band_gap_eV": 0.0, "states_at_fermi_level_per_eV_per_atom": 0.28, "unenhanced_sommerfeld_coefficient_mJ_per_K2_per_mol_of_atoms": 0.65, "density_g_per_cm3": 15.45, "volume_Å3_per_atom": 17.02, "magnetic_order": "none", "formation_energy_with_spin_orbit_eV_per_atom": -0.379, "band_gap_with_spin_orbit_eV": 0.0, "states_at_fermi_level_with_spin_orbit_per_eV_per_atom": 0.28, "dimensions_of_bonding": 3, "is_polar": false, "nearest_neighbours_Å": {"Mg–Pt": 2.78, "Au–Au": 2.79, "Mg–Au": 2.79}, "neighbours": {"Mg": "2 Pt at 2.78 Å, 9 Au at 2.79 to 3.01 Å and 1 Mg at 3.18 Å [cuboctahedron]", "Pt": "4 Mg at 2.78 Å and 8 Au (4 at 2.85, 2 at 2.89 and 2 at 2.93 Å) [cuboctahedron]", "Au1": "7 Au at 2.79 to 3.02 Å, 4 Mg (2 at 2.84 and 2 at 2.94 Å) and 1 Pt at 2.89 Å [cuboctahedron]", "Au2": "3 Mg (2 at 2.80 and 1 at 3.01 Å), 8 Au at 2.83 to 3.00 Å and 1 Pt at 2.93 Å [cuboctahedron]", "Au3": "2 Mg at 2.79 and 2.89 Å, 2 Pt at 2.85 Å and 8 Au at 2.88 to 3.02 Å [cuboctahedron]"}, "shortest_distances_of_other_pairs_Å": {"Pt–Pt": 3.94}, "lowest_mixture_of_other_formulas": [{"formula": "MgPtAu2", "space_group": "P4/mmm", "share_of_atoms": 0.444, "formation_energy_eV_per_atom": -0.52, "structure_is_from": "Alexandria"}, {"formula": "Mg2Au9", "space_group": "C2/m", "share_of_atoms": 0.349, "formation_energy_eV_per_atom": -0.304, "structure_is_by_analogy": true}, {"formula": "Mg3Au10", "space_group": "P6_3/m", "share_of_atoms": 0.206, "formation_energy_eV_per_atom": -0.382, "structure_is_by_analogy": true}], "energy_above_that_mixture_meV_per_atom": 35}, "structure": {"cell": {"a": 12.421, "b": 3.944, "c": 6.58, "beta": 108.12}, "sites": [["Mg", "4i", 0.4437, 0, 0.6867], ["Pt", "2a", 0, 0, 0], ["Au", "4i", 0.1036, 0, 0.6624], ["Au", "4i", 0.2197, 0, 0.3374], ["Au", "4i", 0.3341, 0, 0.9983]], "relaxed_in": "r²SCAN", "before_relaxation": {"source": "a calculated one from the Alexandria database", "space_group": "C2/m", "cell": {"a": 12.612, "b": 3.962, "c": 6.653, "beta": 108.44}, "sites": [["Mg", "4i", 0.4437, 0, 0.6865], ["Pt", "2a", 0, 0, 0], ["Au", "4i", 0.1037, 0, 0.6629], ["Au", "4i", 0.2189, 0, 0.3369], ["Au", "4i", 0.3342, 0, 0.9982]]}}, "notes_on_the_results": {"notes": ["No lower state came from starting with parallel or opposed spins."]}, "run_times": {"relaxation_and_ground_state": ["The learned potential PET-MAD, first guess at the structure, which DFT may not use (9 atoms): 12 s on 4 vCPUs (AMD EPYC).", "r²SCAN single point, 5 runs (9 atoms): from 13 s (225 k-points, light settings) to 17 s (288 k-points, light settings) on 4 vCPUs (Intel Xeon), summing to 76 s.", "r²SCAN single point, 8 runs: from 9 s (9 atoms, 225 k-points, spin-polarised, light settings) to 55 s (18 atoms, 120 k-points, spin-polarised, light settings) on 16 vCPUs (Intel Xeon), summing to 3.3 min.", "r²SCAN relaxation (9 atoms, 240 k-points, 5 steps): 15 s on 16 vCPUs (Intel Xeon).", "r²SCAN single point with band energies (9 atoms, 288 k-points, bands at 424 k-points): 24 s on 16 vCPUs (Intel Xeon).", "r²SCAN single point with density of states (9 atoms, 135 k-points, 1,080-point k-mesh for the density of states): 11 s on 16 vCPUs (Intel Xeon).", "r²SCAN+SOC single point with density of states (9 atoms, 135 k-points, 1,080-point k-mesh for the density of states): 68 s on 16 vCPUs (Intel Xeon).", "Together these used 90 vCPU-minutes."]}}